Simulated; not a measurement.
{"formula": "Na3Ni(AsO4)(CO3)", "space_group": "P2_1/m", "property": "orbital make-up of the electronic states", "method": {"name": "r²SCAN+U (U = 2.4 eV on Ni), with Löwdin's projections of the states", "program": "our DFT code", "known_error": "In our tests on eleven compounds of Cr to Ni, VASP's U, which acts on other orbitals than our DFT code's, gave the d states 1 to 9 points more of the valence edge, in one made the lowest empty state another band's, and moved the d states' centre up by up to 0.4 eV and the anion's p down by up to 0.6 in the five where those were compared, while another choice of orbitals often changes a share by 10 to 60% of itself."}, "notes": ["Our DFT code projects the states on free atoms' orbitals, made orthogonal by Löwdin's method, and our own script averages over energy, so counts and shares are approximate.", "A shell's centre is the mean energy of the middle 80% of its filled states, over all its element's atoms, and its marks are the means around their 10% and 90% points. Its count includes its share of the bonds, so a formally empty shell has one too.", "What a shell has below the lowest energy that is counted, as in the 2s bands of N, O and F, is left out, so its count can be short.", "Energies are from the valence-band top, and states are counted down to −12 eV, or −17 for As 4s. A shell may have gaps between its marks, so its centre is a mean and needn't be a level. Weight in a distant band can pull a mark far out, and the centre too.", "The U lowers the filled states of the shell that it acts on and raises the empty ones, so these figures depend on its size.", "The shares of the highest filled and the lowest empty state are means over any states that are degenerate with them. Those within 0.3 eV can differ, since a flatter band nearby can outweigh that state.", "The rest of the states lies in shells that aren't named, such as most elements' outer s, or in no orbital, as between the atoms. At the lowest empty state it is so large that the named shells are a poor description. Most metals' empty p shells aren't projected on, so their neighbours' counts and shares take in part of that weight.", "The remaining notes are on the crystal's structure and ground state.", "In our tests on oxides of divalent Mn or Ni, the gap in r²SCAN with a U was mostly too narrow, by up to 1.8 eV.", "r²SCAN+U can choose the wrong magnetic order, or give one to a crystal that really has none."], "values": {"filled_shells": {"Ni 3d": {"electrons_per_atom": 8.2, "centre_eV": -2.28, "lower_mark_eV": -4.7, "upper_mark_eV": -0.6}, "C 2p": {"electrons_per_atom": 1.4, "centre_eV": -6.14, "lower_mark_eV": -6.5, "upper_mark_eV": -5.3}, "As 4s": {"electrons_per_atom": 0.5, "centre_eV": -8.5, "lower_mark_eV": -8.8, "upper_mark_eV": -6.6}, "As 4p": {"electrons_per_atom": 1.2, "centre_eV": -4.75, "lower_mark_eV": -5.8, "upper_mark_eV": -2.5}, "O 2p": {"electrons_per_atom": 5.0, "centre_eV": -2.82, "lower_mark_eV": -6.7, "upper_mark_eV": -0.7}}, "shares_within_0.3_eV_of_the_valence_band_top_percent": {"O 2p": 81, "Ni 3d": 17, "the rest": 2}, "shares_within_0.3_eV_of_the_conduction_band_bottom_percent": {"Ni 3d": 80, "O 2p": 10, "As 4s": 2, "As 4p": 1, "the rest": 8}, "shares_of_the_highest_filled_state_percent": {"O 2p": 84, "Ni 3d": 15, "the rest": 1}, "shares_of_the_lowest_empty_state_percent": {"Ni 3d": 27, "O 2p": 9, "As 4s": 6, "As 4p": 1, "the rest": 58}}, "structure": {"cell": {"a": 5.14, "b": 6.73, "c": 8.983, "beta": 90.77}, "sites": [["Na", "2e", 0.2302, 0.25, 0.0802], ["Na", "4f", 0.2496, 0.5036, 0.7402], ["Ni", "2e", 0.7832, 0.25, 0.6581], ["C", "2e", 0.7207, 0.25, 0.9402], ["As", "2e", 0.2972, 0.25, 0.417], ["O", "2e", 0.1524, 0.25, 0.5831], ["O", "2e", 0.5146, 0.25, 0.857], ["O", "2e", 0.6241, 0.25, 0.4483], ["O", "2e", 0.7058, 0.25, 0.0825], ["O", "2e", 0.9445, 0.25, 0.8765], ["O", "4f", 0.2195, 0.0534, 0.3072]], "relaxed_in": "r²SCAN+U (U = 2.4 eV on Ni)", "starting_structure": "a calculated one from the Materials Project"}, "ground_state": {"method": "r²SCAN+U", "program": "our DFT code", "energy_above_hull_meV_per_atom": 0, "magnetic_order": "antiferromagnetic"}, "run_times": {"this_property": ["Our DFT code, r²SCAN+U single point with density of states (52 atoms, 45 k-points, 385-point k-mesh for the density of states, spin-polarised): 6.4 min on 16 vCPUs (Intel Xeon)."]}}